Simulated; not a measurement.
{"formula": "CsPb(BF4)Br2", "space_group": "P-4m2", "property": "band gap", "method": {"name": "HSE06, without phonons or spin–orbit coupling, but for the values that name the coupling", "program": "dft", "known_error": "In our tests on ten halides of Tl or Pb, HSE06 without spin–orbit coupling missed the measured gap by 0.3 eV on average, either way."}, "notes": ["HSE06's band edges were sought on its k-mesh, at points where the ground state's bands lie at or near their edges, and where its own levels pointed to a narrower gap. So a place that symmetry doesn't fix is usually taken from those bands, and is only rough.", "The change that spin–orbit coupling makes to the gap is from HSE06 made self-consistent with it.", "In our tests on five halides of Tl or Pb, HSE06's gap with the coupling was 0.4 to 1.0 eV narrower than the measured one.", "Coordinates of k are in the reciprocal axes of the conventional cell."], "structure": {"cell": {"a": 5.623, "c": 6.669}, "sites": [["Cs", "1a", 0, 0, 0], ["Pb", "1c", 0.5, 0.5, 0.5], ["B", "1b", 0.5, 0.5, 0], ["Br", "2g", 0, 0.5, 0.3681], ["F", "4k", 0.2967, 0.5, 0.8777]], "relaxed_in": "r²SCAN+rVV10", "starting_structure": "a calculated one from the Alexandria database"}, "values": {"band_gap_eV": 3.79, "gap_type": "indirect", "valence_top_at": "M", "conduction_bottom_at": "near k = (0.33, 0.33, 0.5)", "least_direct_gap_eV": 3.97, "least_direct_gap_at": "M", "band_gap_with_spin_orbit_eV": 2.71, "least_direct_gap_with_spin_orbit_eV": 2.94}, "ground_state": {"method": "r²SCAN+rVV10", "program": "dft", "energy_above_hull_meV_per_atom": 28, "band_gap_eV": 3.4, "band_gap_with_spin_orbit_eV": 2.33, "magnetic_order": "none"}, "run_times": {"this_property": ["HSE06 single point with band energies, 2 runs (9 atoms): 9 s (32 k-points, bands at 1 k-point) and 13 s (3×3×3 k-mesh, bands at 3 k-points) on 16 vCPUs (Intel Xeon).", "HSE06+SOC single point with band energies (9 atoms, 3×3×3 k-mesh, bands at 3 k-points): 74 s on 16 vCPUs (Intel Xeon).", "Together these used 26 vCPU-minutes."]}}